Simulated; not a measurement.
{"formula": "Rb2NbF6", "space_group": "P-3m1", "property": "refractive index and optical absorption", "method": {"name": "r²SCAN by independent particles, moved to HSE06's gap, without excitons, local fields, phonons or spin–orbit coupling", "program": "dft", "known_error": "We have no test on magnets, and in our tests on 54 other crystals with direct gaps over 1.2 eV, it missed the refractive index measured below the gap by 3% on average."}, "notes": ["The onsets share the error of HSE06's gap. In our one test on a magnet of a 4d or 5d metal HSE06's gap was about 2 eV wider than the measured one, and in 44 magnetic insulators of 3d metals it missed by 0.7 eV on average.", "The remaining notes are on the crystal's structure and ground state.", "r²SCAN can choose the wrong magnetic order, or give one to a crystal that really has none."], "caution": "Some of these results are doubtful; see the notes after them.", "structure": {"cell": {"a": 6.148, "c": 4.616}, "sites": [["Rb", "2d", "1/3", "2/3", 0.297], ["Nb", "1a", 0, 0, 0], ["F", "6i", 0.1605, 0.8395, 0.7807]], "relaxed_in": "r²SCAN", "starting_structure": "a measured one from the Crystallography Open Database"}, "values": {"refractive_index_at_long_wavelengths": 1.52, "electronic_permittivity": 2.3, "refractive_index_at_589_nm": 1.53, "refractive_index_at_589_nm_by_polarisation": {"across c": 1.54, "along c": 1.52}, "birefringence_at_long_wavelengths": 0.014, "birefringence_at_589_nm": 0.021, "abbe_number": null, "onset_of_direct_absorption_at_1_per_μm_eV": 2.44, "onset_above_band_gap_eV": 0.04, "onset_of_direct_absorption_at_10_per_μm_eV": 7.88, "direct_absorption_at_589_nm_per_μm": 0, "efficiency_of_an_ideal_solar_cell_0.5_μm_thick_by_direct_absorption_percent": 1.9}, "ground_state": {"method": "r²SCAN", "program": "dft", "energy_above_hull_meV_per_atom": 0, "magnetic_order": "antiferromagnetic"}, "notes_on_the_results": {"notes": ["Every transition is moved up by 1.51 eV, which makes the least direct gap 2.44 eV, as in HSE06. The band gap in HSE06 is 2.40 eV, and without phonons nothing is absorbed between the two.", "The transition across r²SCAN's least direct gap is forbidden or nearly so: its Kane energy 2|p|²/m is under 0.01 eV. No transition at that point up to 3.0 eV higher has a mean Kane energy of 1 eV.", "Some polarisation reaches 1 per μm at 2.44 eV, and each has done so by 3.80 eV. But they don't all reach it at once until 7.81 eV. By axis, it is first reached at 2.44 eV across c and 3.79 eV along c.", "Up to 9 eV, the mean ε₂, smoothed, has peaks of 0.12 at 3.8 eV and 2.4 at 8.8 eV.", "The mean index doesn't rise from 656 nm to 486, where it is 1.53 and 1.49, so it has no Abbe number.", "Sunlight (AM1.5G) offers 7.5 mA/cm² above the band gap of 2.40 eV, of which a film 500 nm thick on a mirror, with no reflection at its front, absorbs 1.0. With only the radiative loss of a perfect absorber with that gap, a film's efficiency would be 1.9%. That is as uncertain as the absorption near the edge.", "The shift exceeds the gap that it corrects, so the strength of the absorption near the edge is uncertain. Where that absorption is strong, the index is uncertain too, even at long wavelengths. In a magnet one shift for all transitions is crude, and those within an ion's own shell, which colour many such crystals, are missing.", "The remaining notes are on the crystal's structure and ground state.", "Learned potentials relaxed some other structures of this formula and put them higher, and DFT didn't calculate them, so one may still be lower.", "Without a U, the gap in r²SCAN of a compound with moments on an open d shell can be several times too narrow."]}, "run_times": {"this_property": ["HSE06 single point with band energies (18 atoms, 36 k-points, bands at 3 k-points, spin-polarised): 44 s on 16 vCPUs (AMD EPYC).", "r²SCAN single point with independent-particle optics, 2 runs (18 atoms, 144 k-points, spin-polarised): 13 s (1 k-point for the optics, 35 empty bands) and 5.6 min (72 empty bands) on 16 vCPUs (AMD EPYC).", "Together these used 1.8 vCPU-hours."]}}